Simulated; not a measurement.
{"formula": "MnNb3O6", "space_group": "C2/m", "property": "surface energy and band edges", "of": {"face": "(1 1 -1)", "termination": "2 O, with O at 0.33 Å beneath it as cut"}, "method": {"name": "r²SCAN on a slab, with HSE06 for the band edges that are marked so", "program": "dft", "known_error": "Magnets with a gap are untested, and on ten faces of other crystals ionisation energies were on average 0.8 eV too low in r²SCAN and 0.4 eV off in HSE06, and up to 1.7 and 1.1 too low."}, "notes": ["Those differ slightly, which adds to the error of any difference between the runs, and can by itself fail a check.", "The slab was started in the crystal's magnetic order, and no other was tried at the face.", "The moments are sizes, for each element's outermost atoms, however deep those lie. Each is within a sphere whose radius is about 0.4 of its atom's shortest bond, so a change in that bond at the face changes the value by that alone.", "The cut breaks 9.3 Nb–O (2.11 to 2.15 Å) and 4.7 Mn–O (2.23 Å) bonds per nm², for the two new faces together.", "The slab's atoms weren't shaken in DFT, so any distortion that orders the orbitals at the face may have been missed. In our tests with a U on six faces whose ions have a choice of orbitals, shaking lowered two surface energies, by 12 and 23%.", "The slab is bare and stoichiometric. A learned potential (PET-OMat) chose its cut and starting positions, from which r²SCAN relaxed it, with its middle held. A reconstruction may have been missed.", "The remaining notes are on the crystal's structure and ground state.", "r²SCAN can choose the wrong magnetic order, or give one to a crystal that really has none."], "caution": "Some of these results are doubtful; see the notes after them.", "values": {"surface_energy_J_per_m2": 0.82, "ionisation_energy_eV": 3.63, "electron_affinity_eV": 3.51, "ionisation_energy_hse06_eV": 3.82, "electron_affinity_hse06_eV": 3.36, "gap_at_face_eV": 0.12, "tensile_surface_stress_averaged_over_directions_N_per_m": 0.7, "outer_atoms_move_out_from_slab_middle_A": {"O": -0.11}, "moment_within_spheres_of_topmost_atoms_μB": {"Mn": 4.2}, "their_moment_within_spheres_in_the_crystal_μB": {"Mn": 4.26}}, "structure": {"cell": {"a": 9.658, "b": 10.143, "c": 6.545, "beta": 132.62}, "sites": [["Mn", "4i", 0.0276, 0, 0.2765], ["Nb", "4i", 0.4994, 0, 0.1971], ["Nb", "8j", 0.2217, 0.2761, 0.2192], ["O", "4g", 0, 0.1493, 0], ["O", "4h", 0, 0.1453, 0.5], ["O", "8j", 0.1899, 0.3633, 0.9121], ["O", "8j", 0.199, 0.3665, 0.4739]], "relaxed_in": "r²SCAN", "starting_structure": "a measured one from the Crystallography Open Database", "slab": {"atoms": 120, "thickness_A": 16.5, "surface_cell": {"a": 7.01, "b": 12.25, "gamma": 91.0}}}, "ground_state": {"method": "r²SCAN", "program": "dft", "energy_above_hull_meV_per_atom": 28, "magnetic_order": "antiferromagnetic"}, "notes_on_the_results": {"notes": ["In r²SCAN+U (U = 1.7 eV on Mn) the crystal has a gap of 0.10 eV. Here it's relaxed and cut without the U, which our slabs keep only for closed shells, or for magnets with a clear gap. The slab's d or f electrons may still have settled in other orbitals than the crystal's, which isn't checked directly.", "The remaining notes are on the crystal's structure and ground state.", "The crystal's relaxation began in space group Immm with 20 atoms in the primitive cell, and didn't keep that symmetry.", "Without a U, the gap in r²SCAN of a compound with moments on an open d shell can be several times too narrow."]}, "run_times": {"this_property": ["The learned potential PET-OMat, first guess at the structure, which DFT may not use (40 atoms): 11 s on 4 vCPUs (Intel Xeon).", "The learned potential PET-OMat, screening and relaxations of candidate slabs, 6 runs: from 8 s (at most 96 atoms) to 10 min (at most 200 atoms, 8 faces) on 16 vCPUs, summing to 23 min.", "r²SCAN relaxation in a fixed cell, 6 runs (spin-polarised, cell with vacuum): from 87 s (80 atoms, 8 k-points, 8 steps) to 5.2 min (120 atoms, 9 k-points, 7 steps) on 16 vCPUs, summing to 20 min.", "r²SCAN relaxation in a fixed cell, 2 runs (spin-polarised, cell with vacuum): 19 min (200 atoms, 16 k-points, 10 steps) and 20 min (240 atoms, 12 k-points, 7 steps) on 32 vCPUs (Intel Xeon).", "r²SCAN single point, 8 runs (spin-polarised): from 22 s (80 atoms, 6 k-points, cell with vacuum) to 15 min (160 atoms, 24 k-points, cell with vacuum) on 16 vCPUs, summing to 46 min.", "r²SCAN single point, 2 runs (spin-polarised, cell with vacuum): 13 min (200 atoms, 36 k-points) and 21 min (240 atoms, 24 k-points) on 32 vCPUs (Intel Xeon).", "r²SCAN single point with band energies, 3 runs (spin-polarised): from 8 s (40 atoms, 18 k-points, bands at 1 k-point) to 12 min (120 atoms, 12 k-points, bands at 17 k-points, cell with vacuum) on 16 vCPUs, summing to 12 min.", "HSE06 single point with band energies, 2 runs (40 atoms, 18 k-points, bands at 5 k-points, spin-polarised): 75 s to 4.2 min each on 32 vCPUs (Intel Xeon).", "PBEsol+U single point (40 atoms, 9 k-points, spin-polarised): 16 s on 4 vCPUs (Intel Xeon 6975P-C).", "PBEsol+U search for the lowest filling of the orbitals (40 atoms, 9 k-points, spin-polarised, light settings): 16 min on 4 vCPUs (AMD EPYC).", "PBEsol+U single point (40 atoms, 9 k-points, spin-polarised): 48 s on 4 vCPUs (Intel Xeon 6975P-C).", "HSE06 single point with band energies (40 atoms, 18 k-points, bands at 5 k-points, spin-polarised): 79 s on 32 vCPUs (AMD EPYC).", "HSE06 single point (80 atoms, 6 k-points, spin-polarised, cell with vacuum): 7.2 min on 16 vCPUs (AMD EPYC).", "Together these used 72 vCPU-hours.", "These runs were for 3 cuts of its faces together."]}}